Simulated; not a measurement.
{"formula": "TiPd5Al2", "space_group": "I4/mmm", "property": "Bader charges", "method": {"name": "r²SCAN, with Bader's analysis of the density", "program": "our DFT code", "known_error": "In our tests on over 100 crystals, our DFT code's and VASP's mean charges of an element differed by 0.01 e in the median, and by about 0.3 e at most, in perchlorates, where our DFT code's match a calculation with all the electrons."}, "notes": ["Sites are numbered by element in the order of the structure's list, and are given only where an element's atoms differ by 0.05 e or more.", "A Bader charge is not an oxidation state: in a salt it's usually smaller, and in an alloy it also counts how the atoms share the space.", "Our own script averages the atoms' charges, and gives any maximum of the density on a bond between two like atoms of a non-metal or metalloid to those atoms.", "Electrons between the atoms, as in an electride, count as an atom's unless the density has a maximum there."], "values": {"mean_charges_e": {"Ti": 1.56, "Pd": -1.06, "Al": 1.88}, "charges_of_unlike_sites_e": {"Pd1": -0.51, "Pd2": -1.2}, "mean_basin_volumes_Å3": {"Ti": 10.0, "Pd": 18.7, "Al": 6.1}}, "structure": {"cell": {"a": 3.998, "c": 14.471}, "sites": [["Ti", "2a", 0, 0, 0], ["Pd", "2b", 0, 0, 0.5], ["Pd", "8g", 0, 0.5, 0.1338], ["Al", "4e", 0, 0, 0.2533]], "relaxed_in": "r²SCAN", "starting_structure": "a calculated one, made by putting other elements into a structure from the Materials Project or the Crystallography Open Database and relaxing it with the learned potential PET-OMat"}, "ground_state": {"method": "r²SCAN", "program": "our DFT code", "energy_above_hull_meV_per_atom": 5, "magnetic_order": "none"}, "run_times": {"this_property": ["Our DFT code, r²SCAN single point with Bader charges (8 atoms, 800 k-points): 22 s on 4 vCPUs (AMD EPYC)."]}}